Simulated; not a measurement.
{"formula": "Ti3VAl2C2", "space_group": "P3m1", "property": "plasma frequency and Fermi velocity", "method": {"name": "r²SCAN", "program": "The DFT code and BoltzTraP2 26.3.1", "known_error": "In our tests on 28 metals, its plasma frequencies missed the measured ones by 13% in the median and were mostly too high, most of all in the magnets Fe and FeSn, at 1.7 and 2.6 times the measured."}, "notes": ["BoltzTraP2 interpolated the bands from 589 irreducible k-points. The sums over the Fermi surface are at 300 K, without spin–orbit coupling. The plasma frequency is Drude's, unscreened. All electrons are taken to have one mean free path λ, which isn't calculated. Correlations that make electrons heavier are left out."], "structure": {"cell": {"a": 3.006, "c": 13.578}, "sites": [["Ti", "1a", 0, 0, 0], ["Ti", "1a", 0, 0, 0.3368], ["Ti", "1b", "1/3", "2/3", 0.5081], ["V", "1b", "1/3", "2/3", 0.8335], ["Al", "1a", 0, 0, 0.676], ["Al", "1b", "1/3", "2/3", 0.1683], ["C", "1c", "2/3", "1/3", 0.4219], ["C", "1c", "2/3", "1/3", 0.9127]], "relaxed_in": "r²SCAN", "starting_structure": "a calculated one from the Open Quantum Materials Database"}, "values": {"plasma_frequency_eV": 3.14, "rms_fermi_velocity_1e5_m_per_s": 3.31, "resistivity_times_mean_free_path_1e-16_ohm_m2": 19.9, "lowest_plasma_frequency_eV": 2.05, "highest_plasma_frequency_eV": 3.56, "resistivity_times_mean_free_path_along_best_axis_1e-16_ohm_m2": 16.4, "resistivity_times_mean_free_path_along_worst_axis_1e-16_ohm_m2": 35.4}, "ground_state": {"method": "r²SCAN", "program": "dft", "energy_above_hull_meV_per_atom": 17, "magnetic_order": "none"}, "notes_on_the_results": {"notes": ["The plasma frequency is 3.56 eV in the ab plane and 2.05 along c, with a root mean square of 3.14. On their own k-mesh, these sums have 0.46 states per eV and atom at the Fermi level.", "The resistivity times λ is 16.4 × 10⁻¹⁶ Ω m² in the ab plane and 35.4 along c, with a harmonic mean of 19.9."]}, "run_times": {"this_property": ["r²SCAN single point with band energies (8 atoms, 441 k-points, bands at 100 k-points): 17 s on 4 vCPUs (AMD EPYC).", "r²SCAN single point with band energies, 4 runs (8 atoms, 441 k-points): from 10 s (bands at 236 k-points) to 18 s (bands at 589 k-points) on 16 vCPUs (AMD EPYC), summing to 54 s.", "BoltzTraP2, band interpolation and Boltzmann transport, 3 runs (8 atoms, 6 bands): from 5 s (236 irreducible k-points) to 7 s (589 irreducible k-points) on 4 vCPUs (AMD EPYC), summing to 18 s.", "Together these used 17 vCPU-minutes."]}}